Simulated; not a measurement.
{"formula": "GeSb2Se4", "space_group": "R3m", "property": "Seebeck coefficient against doping and temperature", "of": {"carriers": "holes"}, "method": {"name": "Boltzmann equation at a constant relaxation time, on HSE06's bands with spin–orbit coupling, as our own script fitted them to its levels and r²SCAN's", "program": "The DFT code and BoltzTraP2 26.3.1", "known_error": "In our tests on five undoped semimetals at 300 K, it had the wrong sign in two, and missed the measured coefficients by 8 to 79 μV/K, while it gave another, Fe₂VAl, a false gap of about 1 eV. In later tests with the DFT code on ScAs and WSi₂, whose bands overlap by over 1 eV, it had the right signs, and missed their small coefficients by up to 7 μV/K. In our tests on 16 doped crystals with gaps under 1 eV in r²SCAN, it missed 66 measured coefficients by 20 μV/K in the median, and nine in ten by under 70."}, "notes": ["BoltzTraP2 interpolated the bands from 463 k-points that symmetry leaves distinct, and misses further points near the edges by about 1 meV.", "Each mass is that of one parabolic band with as many holes and the same conductivity or Seebeck coefficient. Those are of the holes alone, and count the undoped crystal's own among them.", "The values without an axis are for grains of all orientations side by side.", "While one sign of carrier conducts, the coefficient depends on how the relaxation time changes with energy, and not on its length. The second set of values has scattering in proportion to the density of states, which in doped crystals missed measurements by more, nearly always falling short, and sometimes had the wrong sign.", "The highest power factor is sought among the dopings of 10¹⁷ to 10²¹ per cm³ that give the coefficient the carriers' own sign, and leave the Fermi level within 0.5 eV of the gap.", "Doping only moves the Fermi level in the static crystal's bands, which is crude at 10²¹ per cm³. Phonon drag and polarons are left out, and whether the crystal can be so doped or so heated isn't calculated.", "The remaining notes are on the crystal's structure and ground state.", "With spin–orbit coupling a gap in r²SCAN+rVV10 is usually too narrow, so it needn't be nearer the real one than the gap without."], "caution": "Some of these results are doubtful; see the notes after them.", "structure": {"cell": {"a": 3.984, "c": 39.616}, "sites": [["Ge", "3a", 0, 0, 0], ["Sb", "3a", 0, 0, 0.1416], ["Sb", "3a", 0, 0, 0.5708], ["Se", "3a", 0, 0, 0.2777], ["Se", "3a", 0, 0, 0.4358], ["Se", "3a", 0, 0, 0.6987], ["Se", "3a", 0, 0, 0.8572]], "relaxed_in": "r²SCAN+rVV10", "starting_structure": "a calculated one, made by putting other elements into a structure from the Materials Project or the Crystallography Open Database and relaxing it with the learned potential PET-OMat"}, "values": {"net_doping_per_cm3": [1e+18, 1e+19, 1e+20, 1e+21], "seebeck_coefficient_microvolt_per_K": {"300 K": [149, 171, 70, 23], "600 K": [47, 148, 135, 46], "900 K": [7, 50, 162, 67]}, "seebeck_coefficient_with_scattering_by_density_of_states_microvolt_per_K": {"300 K": [46, 72, 3, 8], "600 K": [-30, 16, 31, 13], "900 K": [-26, -17, 33, 16]}, "seebeck_coefficient_by_axis_microvolt_per_K": {"a": {"300 K": [142, 168, 69, 19], "600 K": [31, 137, 133, 40], "900 K": [-7, 36, 156, 61]}, "c": {"300 K": [181, 180, 73, 34], "600 K": [137, 202, 143, 62], "900 K": [76, 119, 184, 87]}}, "conductivity_over_relaxation_time_1e18_per_ohm_m_s": {"300 K": [0.37, 1.6, 9.8, 42], "600 K": [1.5, 1.9, 8.5, 42], "900 K": [3.5, 3.5, 7.7, 40]}, "conductivity_over_relaxation_time_by_axis_1e18_per_ohm_m_s": {"a": {"300 K": [0.46, 2.0, 12, 48], "600 K": [1.9, 2.3, 10, 47], "900 K": [4.4, 4.4, 9.1, 45]}, "c": {"300 K": [0.19, 0.91, 6.0, 30], "600 K": [0.71, 1.0, 5.2, 30], "900 K": [1.7, 1.8, 4.8, 30]}}, "undoped_seebeck_coefficient_microvolt_per_K": {"300 K": 30, "600 K": 32, "900 K": 2}, "undoped_seebeck_coefficient_with_scattering_by_density_of_states_microvolt_per_K": {"300 K": -40, "600 K": -35, "900 K": -27}, "undoped_seebeck_coefficient_by_axis_microvolt_per_K": {"a": {"300 K": 22, "600 K": 15, "900 K": -12}, "c": {"300 K": 73, "600 K": 124, "900 K": 71}}, "undoped_conductivity_over_relaxation_time_1e18_per_ohm_m_s": {"300 K": 0.32, "600 K": 1.5, "900 K": 3.5}, "undoped_conductivity_over_relaxation_time_by_axis_1e18_per_ohm_m_s": {"a": {"300 K": 0.41, "600 K": 1.9, "900 K": 4.4}, "c": {"300 K": 0.16, "600 K": 0.69, "900 K": 1.7}}, "undoped_carriers_of_each_sign_per_cm3": {"300 K": 8.2e+17, "600 K": 6.3e+18, "900 K": 2e+19}, "fermi_level_below_the_valence_band_top_eV": {"300 K": [-0.03, 0.03, 0.15, 0.41], "600 K": [-0.06, -0.02, 0.12, 0.4], "900 K": [-0.07, -0.05, 0.07, 0.39]}, "conductivity_mass_in_electron_masses": {"300 K": [0.15, 0.17, 0.29, 0.67], "600 K": [0.24, 0.25, 0.33, 0.68], "900 K": [0.34, 0.35, 0.4, 0.7]}, "seebeck_mass_in_electron_masses": {"300 K": [0.31, 0.36, 0.52, 0.76], "600 K": [0.46, 0.47, 0.58, 0.77], "900 K": [0.58, 0.58, 0.64, 0.77]}, "highest_power_factor_over_relaxation_time_1e10_W_per_m_K2_s": {"300 K": 5.5, "600 K": 16, "900 K": 26}, "doping_at_that_power_factor_per_cm3": {"300 K": 3e+19, "600 K": 2e+20, "900 K": 3e+20}, "seebeck_coefficient_at_that_power_factor_microvolt_per_K": {"300 K": 121, "600 K": 115, "900 K": 125}, "gap_of_these_bands_eV": 0.08}, "ground_state": {"method": "r²SCAN+rVV10", "program": "dft", "energy_above_hull_meV_per_atom": 45, "magnetic_order": "none"}, "notes_on_the_results": {"notes": ["The bands are r²SCAN's, corrected by a fit to HSE06's own levels at 35 k-points. Near the edges the fit misses a point that is left out of it by about 4 meV, on average.", "The bands have a gap of 0.08 eV, against a gap of 0.02 eV in r²SCAN with spin–orbit coupling. A narrow gap or an overlap can change much with the method, and these results with it. HSE06 was made self-consistent on a thin k-mesh, which can widen a narrow gap by about 0.05 eV.", "Within 0.3 eV of their top, the valence bands have maxima at a point near k = (0.02, 0.03, 1.46) (one valley, with one spin) and at a point near k = (0, 0.1, 0.23) (6 valleys, with one spin, 0.19 eV lower). Here k is in the reciprocal axes of the conventional cell. Valleys with a barrier of under 15 meV between them count as one. Where the coupling parts the spins, a valley that is named for a point may lie beside it.", "The undoped crystal's own electrons and holes change the coefficient by 10 μV/K or more up to 10¹⁸ per cm³ at 300 K, up to 10¹⁹ at 600 K and up to 10²⁰ at 900 K, and the second set's often at heavier doping and lower temperature too. Those values hang on the gap, and on giving electrons and holes the same relaxation time.", "The undoped values hang on the gap, and the coefficient above all on the assumption that electrons and holes have the same relaxation time. At 300, 600 and 900 K the two sets disagree even in its sign, so the bands alone don't settle it.", "The remaining notes are on the crystal's structure and ground state.", "Another structure of this formula, one from OQMD in space group R-3m, lies 15 meV per atom below the crystal.", "In r²SCAN+rVV10, a gap as narrow as this crystal's is often half the real one, or less."]}, "run_times": {"this_property": ["r²SCAN single point, 2 runs (7 atoms): 9 s (64 k-points) and 15 s (256 k-points) on 4 vCPUs (AMD EPYC).", "r²SCAN single point with band energies, 6 runs (7 atoms, 128 k-points): from 12 s (bands at 15 k-points) to 25 s (bands at 89 k-points) on 4 vCPUs (AMD EPYC), summing to 1.7 min.", "r²SCAN+SOC single point with band energies, 6 runs (7 atoms, 121 k-points): from 13 s (bands at 30 k-points) to 39 s (bands at 119 k-points) on 16 vCPUs (AMD EPYC), summing to 3.0 min.", "r²SCAN+SOC single point with band energies (7 atoms, 121 k-points, bands at 5 k-points): 28 s on 4 vCPUs (AMD EPYC).", "Gaussian-process model of a hybrid's correction to the bands, 3 runs: 2 s each on 4 vCPUs (Intel Xeon), summing to 6 s.", "HSE06+SOC single point with band energies, 2 runs (7 atoms, 25 k-points, light settings): 96 s (bands at 12 k-points) and 2.8 min (bands at 18 k-points) on 16 vCPUs (AMD EPYC).", "BoltzTraP2, band interpolation and Boltzmann transport (7 atoms, 12 bands, 463 irreducible k-points): 17 s on 4 vCPUs (Intel Xeon).", "BoltzTraP2, band interpolation and search for valleys (7 atoms, 12 bands, 463 irreducible k-points): 16 s on 4 vCPUs (Intel Xeon).", "Together these used 2.2 vCPU-hours."]}}